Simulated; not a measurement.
{"formula": "Nd3TiSb5", "space_group": "P6_3/mcm", "property": "plasma frequency and Fermi velocity", "method": {"name": "r²SCAN+rVV10", "program": "Our DFT code and BoltzTraP2 26.3.1", "known_error": "In our tests on 28 metals, its plasma frequencies missed the measured ones by 13% in the median and were mostly too high, most of all in the magnets Fe and FeSn, at 1.7 and 2.6 times the measured."}, "notes": ["BoltzTraP2 interpolated the bands from 264 irreducible k-points. The sums over the Fermi surface are at 300 K, without spin–orbit coupling. The plasma frequency is Drude's, unscreened. All electrons are taken to have one mean free path λ, which isn't calculated. Correlations that make electrons heavier are left out.", "The remaining notes are on the crystal's structure and ground state.", "Nd is calculated as trivalent, with its 4f electrons held in the core, so their moment and levels are left out. Its PAW file is pslibrary's, regenerated with an added f projector that was set by agreement with VASP.", "The ground state's values with spin–orbit coupling are our DFT code's without it, plus the changes that VASP finds in r²SCAN, since our DFT code can't add it with our PAW files that hold 4f electrons in the core."], "structure": {"cell": {"a": 9.427, "c": 6.205}, "sites": [["Nd", "6g", 0.3819, 0, 0.25], ["Ti", "2b", 0, 0, 0], ["Sb", "4d", "1/3", "2/3", 0], ["Sb", "6g", 0.7472, 0, 0.25]], "relaxed_in": "r²SCAN+rVV10", "starting_structure": "a measured one from the Crystallography Open Database"}, "values": {"plasma_frequency_eV": 3.28, "rms_fermi_velocity_1e5_m_per_s": 5.45, "resistivity_times_mean_free_path_1e-16_ohm_m2": 30.3, "lowest_plasma_frequency_eV": 2.09, "highest_plasma_frequency_eV": 4.85, "resistivity_times_mean_free_path_along_best_axis_1e-16_ohm_m2": 16.5, "resistivity_times_mean_free_path_along_worst_axis_1e-16_ohm_m2": 52.5}, "ground_state": {"method": "r²SCAN+rVV10", "program": "our DFT code", "energy_above_hull_meV_per_atom": 30, "magnetic_order_without_4f_moments": "none"}, "notes_on_the_results": {"notes": ["The plasma frequency is 2.09 eV in the ab plane and 4.85 along c, with a root mean square of 3.28. On their own k-mesh, these sums have 0.37 states per eV and atom at the Fermi level.", "The resistivity times λ is 52.5 × 10⁻¹⁶ Ω m² in the ab plane and 16.5 along c, with a harmonic mean of 30.3."]}, "run_times": {"this_property": ["Our DFT code, r²SCAN+rVV10 single point with band energies, 7 runs (18 atoms, 175 k-points): from 17 s (bands at 25 k-points) to 68 s (bands at 320 k-points) on 16 vCPUs (AMD EPYC), summing to 4.6 min.", "BoltzTraP2, band interpolation and Boltzmann transport, 4 runs (18 atoms, 5 bands): from 4 s (25 irreducible k-points) to 5 s (264 irreducible k-points) on 4 vCPUs (AMD EPYC), summing to 18 s.", "Together these used 74 vCPU-minutes."]}}